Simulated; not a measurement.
{"title": "On SrF₂(111), one Sr atom takes 1 acnac in exchange for the surface's halide", "sort": "ligand exchange", "process": "A model of a step in thermal atomic layer etching. Materials and reagents are varied systematically, so this pair needn't be a known or workable etch.", "surface": "SrF₂(111). The reacting atom is one of the top Sr atoms, chosen for its low coordination. It starts with 7 F as neighbours, of which no F is terminal.", "notation": "Each energy is that of its equation's right side less the left, so it's negative where energy is released. What isn't in square brackets is a gas. acnac is 4-iminopent-2-en-2-olate.", "series": [{"series": "On fluorides and fluorinated surfaces, a metal atom takes 1 acnac in exchange for the surface's halide", "what_changes": "the surface", "here": "SrF₂(111)"}, {"series": "On the (111) face of a fluorite difluoride, a metal atom takes 1 acnac in exchange for the surface's halide", "what_changes": "the compound", "here": "SrF₂"}, {"series": "On SrF₂(111), one Sr atom takes 1 of an anionic ligand in exchange for the surface's halide", "what_changes": "the ligand", "here": "acnac"}, {"series": "On SrF₂(111), one Sr atom takes one acnac after another", "what_changes": "their number", "here": 1}], "method": {"slab": "The slab was cut from the crystal, at r²SCAN+rVV10's lattice, as a stoichiometric and nonpolar one whose ending the learned potential PET-MAD chose. Both its sides were relaxed in r²SCAN+rVV10 before its lowest atoms were held. For this record DFT relaxed all but the 18 held atoms of the slab's 81 (Sr₂₇F₅₄), in a periodic cell of 12.23 by 12.23 Å at 60° (1.29 nm²) that is 27.5 Å high.", "dft": "Plane-wave PAW DFT in our DFT code, with a cutoff of 570 eV (around which the plane waves fade out), the Γ point alone, Gaussian smearing of 0.02 eV and a dipole correction. Each gas is one molecule in a box, at the same cutoff. Structures were converged on r²SCAN+rVV10's own forces, to 0.03 eV/Å unless a doubt says otherwise, by our optimiser, in which a learned potential only chooses the next point. Each energy is then a single point with a search for lower electronic states, magnetic ones included. The values in HSE06-D3(BJ), rev-vdW-DF2, RPBE and ωB97M-V are such single points on r²SCAN+rVV10's structures, and not those methods' own minima or saddles. RPBE has no dispersion term, so can put a state that dispersion binds, as it does a large adsorbed molecule, far too high.", "search": "Each changed surface was searched with the potential PET-MAD-S 1.6, learned from r²SCAN without spin, with D3(BJ) added, in 144 to 480 relaxations from random starts, short hot dynamics, ligands placed anew and hops of anions. Only forms in which every ligand is whole and bonded to the reacting atom, and no other metal atom has moved by over 1.6 Å, were counted. Those counts include a deeper search, from new starts and with more moves of anions, for the surface without its Sr atom and 2 F. The vacancy was also searched without the limit on moves, which gained 0.1 eV at most. Molecules' shapes and spins were searched with the learned potential OrbMol-v2. DFT relaxed the lowest one or few of each, and its own lowest is given. A lower form may exist.", "crystal": "The bulk crystal is SrF₂ in the space group Fm-3m, relaxed in r²SCAN+rVV10, with a 6×6×6 mesh of k-points."}, "known_errors": ["This sort missed our check against the temperatures at which chlorosilanes and TiCl₄ begin to etch fluoride powders, which tests only an order. Over 17 cases, the energy of an atom's whole removal from one flat face in r²SCAN+rVV10 put 28 of 38 like pairs (74%) in the measured order, where the mark was 75% and chance gives 50%. Those cases rest on seven slabs, and no other ligand or sort of surface was tested.", "A search with twice the effort and another seed led DFT to a form of one of the changed surfaces over 0.1 eV lower in 11 of 46 repeated cases (by up to 1.33 eV). Those repeats were made without any deeper search. On halides, slabs with 1.5 to 2.1 times the atoms changed 12 cases' energies by 0.076 eV on average (2.1% of their mean size), and by at most 0.22. VASP, on the same structures and where it found the same total moments, changed 26 cases' energies by 0.035 eV on average (1.3% of their mean size), and by at most 0.18. A finer k-mesh changed 24 cases' energies by 0.007 eV on average (0.2% of their mean size), and by at most 0.08.", "With two or more ligands on the atom, one search alone can miss a far lower form. ", "Molecules and crystals passed our check of the changes between like cases, against measured or tabulated enthalpies, which include the vibrations that these energies lack. r²SCAN+rVV10's mean errors, with their shares of the enthalpies' mean size, were 0.17 eV (5%) for 19 sublimations of halides, 0.10 eV (9%) for 13 gaseous dimers and adducts, 0.31 eV (33%) for 9 gas reactions that each exchange two to four F for Cl (half of it from InF₃ alone) and 0.33 eV (35%) for 4 reactions that form gaseous acetylacetonates. In the first two groups its values mostly lie above the enthalpies. On r²SCAN+rVV10's structures the four shares were 4, 8, 50 and 52% in HSE06-D3(BJ); 11, 10, 39 and 46% in rev-vdW-DF2; 43, 42, 41 and 53% in RPBE; 4, 5, 35 and 24% in ωB97M-V.", "Energies are electronic ones, extrapolated to no smearing, with no zero-point, thermal or entropy terms and no spin–orbit coupling. They hold for this slab and coverage, and the slab's size wasn't varied for this case.", "These are differences between minima. No barrier was calculated, nor any decomposition of the ligands, and each gas is the one written molecule, though some would condense or form larger ones."], "values": [{"quantity": "energy to take up the last ligand from its acid", "definition": "[the starting surface] + Hacnac → [the surface with 1 acnac on its Sr atom and 1 F fewer] + HF", "eV": {"r²SCAN+rVV10": 0.92, "HSE06-D3(BJ)": 0.73, "rev-vdW-DF2": 0.97, "RPBE": 1.47, "ωB97M-V": 0.85}, "agreement": "The 4 methods with dispersion agree on the sign, and span 0.24 eV, or 26% of r²SCAN+rVV10's value. RPBE, without dispersion, has the same sign as r²SCAN+rVV10."}, {"quantity": "energy for the atom to leave with its ligands", "definition": "[the surface with 1 acnac on its Sr atom and 1 F fewer] → [the surface without its Sr atom and 2 F] + SrF(acnac)", "eV": {"r²SCAN+rVV10": 5.83, "HSE06-D3(BJ)": 5.82, "rev-vdW-DF2": 5.26, "RPBE": 3.66, "ωB97M-V": 5.92}, "agreement": "The 4 methods with dispersion agree on the sign, and span 0.66 eV, or 11% of r²SCAN+rVV10's value. RPBE, without dispersion, has the same sign as r²SCAN+rVV10."}, {"quantity": "energy for the atom to leave as its plain halide", "definition": "[the starting surface] → [the surface without its Sr atom and 2 F] + SrF₂", "eV": {"r²SCAN+rVV10": 6.8, "HSE06-D3(BJ)": 6.65, "rev-vdW-DF2": 6.22, "RPBE": 5.05, "ωB97M-V": 6.88}, "agreement": "The 4 methods with dispersion agree on the sign, and span 0.66 eV, or 10% of r²SCAN+rVV10's value. RPBE, without dispersion, has the same sign as r²SCAN+rVV10."}, {"quantity": "energy of the whole removal from this site", "definition": "[the starting surface] + Hacnac → [the surface without its Sr atom and 2 F] + SrF(acnac) + HF", "eV": {"r²SCAN+rVV10": 6.75, "HSE06-D3(BJ)": 6.55, "rev-vdW-DF2": 6.24, "RPBE": 5.13, "ωB97M-V": 6.76}, "agreement": "The 4 methods with dispersion agree on the sign, and span 0.52 eV, or 8% of r²SCAN+rVV10's value. RPBE, without dispersion, has the same sign as r²SCAN+rVV10."}, {"quantity": "energy of the whole removal from the bulk crystal", "definition": "[one Sr atom's share of the bulk crystal] + Hacnac → SrF(acnac) + HF", "eV": {"r²SCAN+rVV10": 4.59, "HSE06-D3(BJ)": 4.48, "rev-vdW-DF2": 4.22, "RPBE": 3.37, "ωB97M-V": 4.52}, "agreement": "The 4 methods with dispersion agree on the sign, and span 0.37 eV, or 8% of r²SCAN+rVV10's value. RPBE, without dispersion, has the same sign as r²SCAN+rVV10."}], "states": {"about": "All of these are r²SCAN+rVV10's, unless a key names another method. An atom's number is its place in the cell, and a bonded neighbour is any atom within about 1.3 times the sum of the covalent radii. A slab's gap and edges are those of the whole thin slab at its k-points, surface states and underside included, so they aren't the material's own. Where a molecule has no bound empty level, its LUMO is a state of its box. The dipole is the whole cell's, and is positive where its positive end is on top. Numbers differ from state to state. Positions are those of the reacting atom, its ligands and their bonded neighbours, or of the atoms around a vacancy, with the vacuum along +z.", "each": [{"state": "the starting surface", "formula": "Sr₂₇F₅₄", "bonded_neighbours_Å": {"Sr21": "F45 2.47, F70 2.49, F71 2.49, F65 2.49, F43 2.50, F63 2.50, F44 2.50"}, "bonds_that_tie_it_to_the_surface_Å": {"Sr21": [2.47, 2.49, 2.49, 2.49, 2.5, 2.5, 2.5]}, "bader_charges_e": {"Sr21": 1.72}, "gap_eV": {"r²SCAN+rVV10": 7.2, "HSE06-D3(BJ)": 8.32}, "band_edges_from_the_vacuum_eV": {"r²SCAN+rVV10": {"highest_filled": -8.15, "lowest_empty": -0.95}, "HSE06-D3(BJ)": {"highest_filled": -9.22, "lowest_empty": -0.9}}, "dipole_e_Å": 0.0, "positions_Å": "Sr21 10.19 3.53 13.45; F43 10.19 1.17 12.61; F44 12.23 4.70 12.61; F45 10.19 3.53 10.98; F63 8.15 4.70 12.61; F65 12.23 2.35 14.26; F70 10.19 5.88 14.25; F71 8.15 2.35 14.26"}, {"state": "the surface with 1 acnac on its Sr atom and 1 F fewer", "formula": "Sr₂₇C₅H₈NOF₅₃", "other_starts_relaxed_by_dft_lie_higher_by_eV": [0.0, 0.0, 0.01], "bonded_neighbours_Å": {"Sr21": "F70 2.50, F64 2.50, F44 2.52, F69 2.52, F43 2.53, F45 2.62, N87 2.57, O81 2.74"}, "bonds_that_tie_it_to_the_surface_Å": {"Sr21": [2.5, 2.5, 2.52, 2.52, 2.53, 2.62]}, "ligands'_bonds_to_metal_atoms_Å": ["acnac: O81–Sr20 2.69, O81–Sr21 2.74, O81–Sr22 2.69, N87–Sr21 2.57"], "rise_from_its_starting_place_Å": 0.14, "bader_charges_e": {"Sr21": 1.71, "O81": -1.31, "N87": -1.25, "sum over the ligands": -0.84}, "gap_eV": {"r²SCAN+rVV10": 3.83, "HSE06-D3(BJ)": 4.65}, "band_edges_from_the_vacuum_eV": {"r²SCAN+rVV10": {"highest_filled": -5.02, "lowest_empty": -1.19}, "HSE06-D3(BJ)": {"highest_filled": -5.46, "lowest_empty": -0.82}}, "dipole_e_Å": 0.18, "positions_Å": "Sr20 8.11 7.07 13.44; Sr21 10.19 3.50 13.59; Sr22 12.27 7.07 13.44; F43 10.19 1.17 12.61; F44 12.16 4.75 12.66; F45 10.19 3.53 10.98; F64 12.30 2.29 14.19; F69 8.21 4.75 12.66; F70 8.08 2.29 14.19; O81 10.19 5.98 14.76; C82 10.19 6.36 16.01; C83 10.19 7.85 16.25; C84 10.21 5.54 17.12; C85 10.22 4.11 17.20; C86 10.24 3.56 18.60; N87 10.21 3.33 16.16; H88 11.05 8.33 15.79; H89 9.30 8.32 15.80; H90 10.19 8.09 17.31; H91 10.21 6.06 18.07; H92 9.37 3.91 19.16; H93 10.25 2.47 18.60; H94 11.12 3.92 19.14; H95 10.22 2.36 16.46"}, {"state": "Hacnac", "formula": "C₅H₉NO", "bonded_neighbours_Å": {"H1": "N8 1.02"}, "bader_charges_e": {"H1": 0.51, "O2": -1.21, "N8": -1.28}}, {"state": "HF", "formula": "HF", "bonded_neighbours_Å": {"H1": "F2 0.92"}, "bader_charges_e": {"H1": 0.72, "F2": -0.72}}, {"state": "the surface without its Sr atom and 2 F", "formula": "Sr₂₆F₅₂", "other_starts_relaxed_by_dft_lie_higher_by_eV": [0.28, 0.48], "bonded_neighbours_Å": {"F62": "Sr20 2.35, Sr19 2.44, Sr18 2.46", "F42": "Sr26 2.36, Sr23 2.44, Sr8 2.46", "F43": "Sr21 2.41, Sr24 2.41, Sr9 2.51", "F44": "Sr9 2.38, Sr18 2.38, Sr8 2.38", "F68": "Sr19 2.34, Sr23 2.34", "Sr20": "F62 2.35, F50 2.39, F51 2.41, F69 2.43, F52 2.46, F65 2.49", "Sr26": "F42 2.36, F50 2.38, F53 2.41, F63 2.43, F56 2.46, F65 2.48", "Sr24": "F58 2.36, F61 2.40, F43 2.41, F67 2.44, F56 2.46, F64 2.47"}, "gap_eV": {"r²SCAN+rVV10": 5.98, "HSE06-D3(BJ)": 7.01}, "dipole_e_Å": 0.24, "positions_Å": "Sr20 8.00 7.05 13.36; Sr24 8.29 14.25 13.37; Sr26 6.03 10.44 13.36; F42 4.12 11.61 12.62; F43 6.28 15.40 12.67; F44 10.20 3.54 10.73; F62 8.04 4.81 12.62; F68 7.66 2.07 14.63"}, {"state": "SrF(acnac)", "formula": "SrC₅H₈NOF", "bonded_neighbours_Å": {"Sr1": "F2 2.13, O3 2.33, N9 2.50"}, "bader_charges_e": {"Sr1": 1.67, "F2": -0.85, "O3": -1.31, "N9": -1.3}, "homo_lumo_gap_eV": {"r²SCAN+rVV10": 3.61, "HSE06-D3(BJ)": 4.3}, "positions_Å": "Sr1 6.63 10.47 8.44; F2 6.50 12.59 8.53; O3 8.30 9.03 7.69; C4 8.98 8.07 8.18; C5 9.95 7.40 7.23; C6 8.90 7.61 9.49; C7 8.09 8.10 10.54; C8 8.30 7.43 11.88; N9 7.21 9.08 10.44; H10 10.50 6.58 7.69; H11 9.40 7.03 6.37; H12 10.65 8.15 6.86; H13 9.56 6.79 9.75; H14 8.25 6.35 11.78; H15 9.30 7.67 12.26; H16 7.57 7.76 12.61; H17 6.79 9.24 11.35"}, {"state": "SrF₂", "formula": "SrF₂", "bonded_neighbours_Å": {"Sr1": "F3 2.11, F2 2.11"}, "bader_charges_e": {"Sr1": 1.68, "F3": -0.84}}]}, "run_times": ["r²SCAN+rVV10 relaxation in our DFT code, with the learned potential PET-MAD choosing the steps, 11 runs (78 to 95 atoms): 25 to 84 s each on 16 vCPUs (AMD EPYC).", "r²SCAN+rVV10 single point in our DFT code, with a search for lower electronic states, 11 runs (78 to 95 atoms): 33 to 62 s each on 16 vCPUs (AMD EPYC).", "search for low forms with the learned potential PET-MAD and D3(BJ), 5 runs (78 to 95 atoms): 1,191 to 2,594 s each on 16 vCPUs (AMD EPYC, Intel Xeon).", "search for low forms with the learned potential PET-MAD and D3(BJ) (81 atoms): 1,567 s on 32 vCPUs (AMD EPYC).", "rev-vdW-DF2 single point in our DFT code, with a search for lower electronic states, 4 runs (78 to 95 atoms): 29 to 50 s each on 16 vCPUs (AMD EPYC).", "RPBE single point in our DFT code, with a search for lower electronic states, 4 runs (78 to 95 atoms): 20 to 29 s each on 16 vCPUs (AMD EPYC).", "HSE06-D3(BJ) single point in our DFT code, with a search for lower electronic states, 3 runs (78 to 81 atoms): 13 to 14 s each on one H200.", "ωB97M-V single point in our DFT code, with a search for lower electronic states, 3 runs (78 to 95 atoms): 20 to 36 s each on one H200.", "HSE06-D3(BJ) single point in our DFT code, with a search for lower electronic states (95 atoms): 24 s on one H100.", "search for a molecule's low forms with the learned potential OrbMol-v2, 4 runs (2 to 17 atoms): 8 to 99 s each on 8 vCPUs (AMD EPYC, Intel Xeon).", "r²SCAN+rVV10 relaxation of a molecule in our DFT code, with the learned potential OrbMol-v2 choosing the steps, 4 runs (2 to 17 atoms): 12 to 40 s each on 16 vCPUs (AMD EPYC).", "r²SCAN+rVV10 single point of a molecule in our DFT code, with a search for lower electronic states, 3 runs (2 to 16 atoms): 29 to 53 s each on 8 vCPUs (AMD EPYC).", "rev-vdW-DF2 single point of a molecule in our DFT code, with a search for lower electronic states, 3 runs (2 to 16 atoms): 18 to 33 s each on 8 vCPUs (AMD EPYC).", "RPBE single point of a molecule in our DFT code, with a search for lower electronic states, 3 runs (2 to 16 atoms): 9 to 18 s each on 8 vCPUs (AMD EPYC).", "HSE06-D3(BJ) single point of a molecule in our DFT code, with a search for lower electronic states, 2 runs (16 to 17 atoms): 15 to 19 s each on one H200.", "ωB97M-V single point of a molecule in our DFT code, with a search for lower electronic states, 2 runs (16 to 17 atoms): 20 to 22 s each on one H200.", "HSE06-D3(BJ) single point of a molecule in our DFT code, with a search for lower electronic states, 2 runs (2 to 3 atoms): 19 to 25 s each on 8 vCPUs (AMD EPYC).", "ωB97M-V single point of a molecule in our DFT code, with a search for lower electronic states, 2 runs (2 to 3 atoms): 66 to 75 s each on 8 vCPUs (AMD EPYC).", "ωB97M-V single point in our DFT code, with a search for lower electronic states (78 atoms): 22 s on one H100.", "r²SCAN+rVV10 single point of a molecule in our DFT code, with a search for lower electronic states (17 atoms): 45 s on 16 vCPUs (AMD EPYC).", "rev-vdW-DF2 single point of a molecule in our DFT code, with a search for lower electronic states (17 atoms): 30 s on 16 vCPUs (AMD EPYC).", "RPBE single point of a molecule in our DFT code, with a search for lower electronic states (17 atoms): 16 s on 16 vCPUs (AMD EPYC).", "r²SCAN+rVV10 single point of the bulk crystal in our DFT code, with a search for lower electronic states (3 atoms): 4 s on 16 vCPUs (AMD EPYC).", "rev-vdW-DF2 single point of the bulk crystal in our DFT code, with a search for lower electronic states (3 atoms): 4 s on 16 vCPUs (AMD EPYC).", "RPBE single point of the bulk crystal in our DFT code, with a search for lower electronic states (3 atoms): 3 s on 16 vCPUs (AMD EPYC).", "HSE06-D3(BJ) single point of the bulk crystal in our DFT code, with a search for lower electronic states (3 atoms): 30 s on 16 vCPUs (AMD EPYC).", "ωB97M-V single point of the bulk crystal in our DFT code, with a search for lower electronic states (3 atoms): 18 s on one H200."]}